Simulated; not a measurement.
{"title": "Cl* → Cl(g), at a surface As atom on InAs(001)-β2(2×4)", "sort": "desorption of a radical", "process": "epitaxy on InAs from the vapour, or its doping, pretreatment or contamination", "equation": "Cl* → Cl(g)", "surface": "InAs(001)-β2(2×4): two As dimers on top and one in a trench. It is clean but for the reacting site. The site is the two atoms of one dimer (As and As), of which the first bears Cl and the second nothing. The step takes place at the first of those two atoms. That dimer is a top one. In the equation, * marks a group on the surface.", "series": [{"series": "desorption of a radical, as the crystal changes (reaction: Cl* → Cl(g); face: (001)-β2(2×4); cover of the other sites: none; other atom's group: nothing; at a surface As atom)", "what_changes": "the crystal", "here": "InAs"}, {"series": "desorption of a radical, as the reaction changes (crystal: InAs; face: (001)-β2(2×4); cover of the other sites: none; other atom's group: nothing; at a surface As atom)", "what_changes": "the reaction", "here": "Cl* → Cl(g)"}, {"series": "desorption of a radical, as the face changes (reaction: Cl* → Cl(g); crystal: InAs; cover of the other sites: none; other atom's group: nothing)", "what_changes": "the face", "here": "(001)-β2(2×4), at a surface As atom"}, {"series": "desorption of a radical, as the site changes (reaction: Cl* → Cl(g); crystal: InAs; face: (001)-β2(2×4); cover of the other sites: none; other atom's group: nothing)", "what_changes": "the site", "here": "at a surface As atom"}], "method": {"slab": "The slab has 7 atomic layers, and was built at the bulk's r²SCAN+rVV10 lattice constants. Its lowest two layers are held, as is the underside's ending of H on three dangling bonds in four. The top's reconstruction and cover were chosen, and weren't tested against others. For this record DFT relaxed all but the 56 held atoms of the slab's 125 (In₄₄As₅₆H₂₄Cl), in a periodic cell of 17.20 by 17.20 Å at 90° (2.96 nm²) that is 25 Å high.", "dft": "Plane-wave PAW DFT in our DFT code, with a cutoff of 510 eV (around which the plane waves fade out), the single k-point (0.25, 0.25), Gaussian smearing of 0.02 eV and a dipole correction. Each gas is one molecule in a box, at the same cutoff. Structures were converged on r²SCAN+rVV10's own forces, to 0.03 eV/Å unless a doubt says otherwise, by our optimiser, in which a learned potential only chooses the next point. Each energy is then a single point with a search for lower electronic states, magnetic ones included. The values in HSE06-D3(BJ), rev-vdW-DF2 and RPBE are such single points on r²SCAN+rVV10's structures, and not those methods' own minima or saddles. RPBE has no dispersion term, so can put a state that dispersion binds, as it does a large adsorbed molecule, far too high.", "search": "Where a state's sites or forms were searched, that was done with the potential PET-MAD (PET-MAD-S 1.6, learned from r²SCAN without spin), with D3(BJ) added. DFT relaxed the lowest few, and its lowest is given, passing over any that were seen to have split or swapped atoms. A lower form may exist.", "warnings": "The optimiser's points go through the program's interface for dynamics, which can warn of a trajectory's energy whenever the search jumps to an unrelated structure. A real change of electronic state at a given structure shows against its single point, and is then listed as a doubt."}, "known_errors": ["Too few measurements were found to check this sort of step. Against the measured barrier to methyl's desorption from GaAs(001), whose face and coverage needn't be ours, r²SCAN+rVV10 was 0.37 eV too low (19% of its size). On the same structures the error was 0.26 eV (13%) in HSE06-D3(BJ), 0.36 eV (18%) in rev-vdW-DF2, 0.74 eV (38%) in RPBE.", "On our structures, mostly of non-metals, VASP's single points repeated 133 of r²SCAN+rVV10's barriers to 0.008 eV on average (1% of their mean size), and 159 reaction energies to 0.012 eV (1%). A finer k-mesh moved such values by under 0.01 eV on average (under 1%), and by 0.17 eV at most.", "Energies are electronic ones, extrapolated to no smearing, with no zero-point, thermal or entropy terms and no spin–orbit coupling. They hold for this slab and coverage, and the slab's size wasn't varied for this case."], "values": [{"quantity": "desorption energy", "definition": "The energy that it takes to break the As–Cl bond and carry the radical to the gas, with the surface relaxed before and after. No path between the two was calculated.", "eV": {"r²SCAN+rVV10": 2.05, "HSE06-D3(BJ)": 2.04, "rev-vdW-DF2": 2.12, "RPBE": 1.8}, "agreement": "The slab's 3 methods with dispersion agree on the sign, and span 0.08 eV, or 4% of r²SCAN+rVV10's value. RPBE, without dispersion, has the same sign as r²SCAN+rVV10."}], "states": {"about": "All of these are r²SCAN+rVV10's, unless a key names another method. An atom's number is its place in the cell, and a bonded neighbour is any atom within about 1.3 times the sum of the covalent radii, which at a saddle can be a mere contact. Bader's charges are left out where their basins were doubtful, and on a slab with covalent bonds between like atoms, where their signs can mislead. Löwdin's are on another scale, and are too positive by the electrons that their orbitals miss, as their mean shows. Atoms' moments are Hirshfeld's. A slab's gap and edges are those of the whole thin slab at its k-points, surface states and underside included, so they aren't the material's own. Those points omit Γ, so they can overstate even the slab's gap, and serve only to compare states. The dipole is the whole cell's, and is positive where its positive end is on top.", "each": [{"state": "the surface before", "formula": "In₄₄As₅₆H₂₄Cl", "forms_relaxed_by_dft": 2, "bonded_neighbours_Å": {"As4": "Cl125 2.20, As6 2.47, In13 2.74, In14 2.77", "Cl125": "As4 2.20"}, "loewdin_charges_e": {"As4": 0.29, "Cl125": -0.23, "mean of all atoms": 0.03}, "moments_muB": {"cell": 1.0, "In14": 0.45}, "gap_eV": {"r²SCAN+rVV10": 0.62, "HSE06-D3(BJ)": 0.85}, "band_edges_from_the_vacuum_eV": {"r²SCAN+rVV10": {"highest_filled": -5.03, "lowest_empty": -4.42}, "HSE06-D3(BJ)": {"highest_filled": -5.12, "lowest_empty": -4.27}}, "dipole_e_Å": -0.69, "positions_Å": "As4 8.65 7.53 15.77; As6 8.63 9.96 16.22; In13 6.35 6.67 14.54; In14 11.01 6.57 14.70; Cl125 8.51 6.78 17.83"}, {"state": "the surface after", "formula": "In₄₄As₅₆H₂₄", "forms_relaxed_by_dft": 2, "bonded_neighbours_Å": {"As4": "As6 2.48, In14 2.59, In13 2.71"}, "loewdin_charges_e": {"As4": -0.12, "mean of all atoms": 0.03}, "gap_eV": {"r²SCAN+rVV10": 1.1, "HSE06-D3(BJ)": 1.47}, "band_edges_from_the_vacuum_eV": {"r²SCAN+rVV10": {"highest_filled": -5.26, "lowest_empty": -4.15}, "HSE06-D3(BJ)": {"highest_filled": -5.45, "lowest_empty": -3.98}}, "dipole_e_Å": -0.65, "positions_Å": "As4 8.64 7.35 16.25; As6 8.64 9.83 16.26; In13 6.55 6.69 14.65; In14 10.19 6.61 14.31"}, {"state": "Cl in the gas", "formula": "Cl", "bonded_neighbours_Å": {"Cl1": "none"}, "loewdin_charges_e": {"Cl1": 0.01, "mean of all atoms": 0.01}, "moments_muB": {"molecule": 1.0, "Cl1": 1.0}}]}, "run_times": ["relaxations with the learned potential PET-MAD and D3(BJ), 2 runs (124 to 125 atoms): 26 to 37 s each on 8 vCPUs (AMD EPYC, Intel Xeon).", "a run of our DFT code that needed more memory, 2 runs (125 atoms): 812 to 2,365 s each on 16 vCPUs (Intel Xeon).", "r²SCAN+rVV10 relaxation in our DFT code, with the learned potential PET-MAD choosing the steps, 2 runs (125 atoms): 1,593 to 1,660 s each on 32 vCPUs (AMD EPYC, Intel Xeon).", "r²SCAN+rVV10 single point in our DFT code, with a search for lower electronic states, 4 runs (124 to 125 atoms): 246 to 681 s each on 16 vCPUs (AMD EPYC, Intel Xeon).", "rev-vdW-DF2 single point in our DFT code, with a search for lower electronic states, 2 runs (124 to 125 atoms): 229 to 348 s each on 16 vCPUs (AMD EPYC, Intel Xeon).", "RPBE single point in our DFT code, with a search for lower electronic states, 2 runs (124 to 125 atoms): 192 to 464 s each on 16 vCPUs (AMD EPYC, Intel Xeon).", "HSE06-D3(BJ) single point in our DFT code, with a search for lower electronic states (125 atoms): 2,331 s on 32 vCPUs (Intel Xeon).", "r²SCAN+rVV10 relaxation in our DFT code, with the learned potential PET-MAD choosing the steps, 2 runs (124 atoms): 174 to 258 s each on 16 vCPUs (AMD EPYC).", "HSE06-D3(BJ) single point in our DFT code, with a search for lower electronic states (124 atoms): 43 s on one H200.", "r²SCAN+rVV10 relaxation of a molecule in our DFT code, with the learned potential PET-MAD choosing the steps (1 atoms): 79 s on 8 vCPUs (AMD EPYC).", "r²SCAN+rVV10 single point of a molecule in our DFT code, with a search for lower electronic states (1 atoms): 112 s on 8 vCPUs (AMD EPYC).", "rev-vdW-DF2 single point of a molecule in our DFT code, with a search for lower electronic states (1 atoms): 89 s on 8 vCPUs (AMD EPYC).", "RPBE single point of a molecule in our DFT code, with a search for lower electronic states (1 atoms): 29 s on 8 vCPUs (AMD EPYC).", "HSE06-D3(BJ) single point of a molecule in our DFT code, with a search for lower electronic states (1 atoms): 28 s on 8 vCPUs (AMD EPYC).", "ωB97M-V single point of a molecule in our DFT code, with a search for lower electronic states (1 atoms): 81 s on 8 vCPUs (AMD EPYC)."]}